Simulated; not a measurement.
{"formula": "InGa2N3", "space_group": "Cc", "property": "Raman spectrum", "method": {"name": "harmonic modes at Γ, from force constants, Born charges and Raman tensors by perturbation theory in r²SCAN, with Placzek's formula for a powder's areas at 532 nm and 300 K, off resonance", "program": "The DFT code, with our own scripts for the modes, their symmetries and their areas", "known_error": "In our tests on 40 insulators, half of 110 measured Raman lines were met within 1.4%, and nine in ten within 7%; the line of largest area was the one that is measured strongest in 8 of 10 crystals (whose spectra we took from memory), and no efficiency was set against a measured one."}, "notes": ["Strongest means of largest area. Widths aren't calculated, and a narrow line may stand taller.", "Only a few kinds of bond are examined in naming a mode's motion, so it may also stretch others.", "Stability away from Γ wasn't calculated.", "The remaining notes are on the crystal's structure and ground state.", "The gap in r²SCAN is typically 20 to 30% too narrow, by our tests."], "caution": "Some of these results are doubtful; see the notes after them.", "structure": {"cell": {"a": 5.701, "b": 9.916, "c": 5.679, "beta": 109.04}, "sites": [["In", "4a", 0, 0.0869, 0], ["Ga", "4a", 0.0009, 0.4173, 0.9982], ["Ga", "4a", 0.4985, 0.2455, 0.9978], ["N", "4a", 0.359, 0.4033, 0.1035], ["N", "4a", 0.3635, 0.2354, 0.6303], ["N", "4a", 0.3991, 0.0815, 0.1325]], "relaxed_in": "r²SCAN", "starting_structure": "a calculated one from the Alexandria database"}, "values": {"lines_allowed_by_symmetry": 33, "strongest_line_cm-1": 593, "strongest_line_percent_of_area": 21, "strongest_line_efficiency_1e-9_per_cm_per_sr": 150, "total_efficiency_1e-9_per_cm_per_sr": 750, "lines": [{"frequency_cm-1": 106, "symmetry": "A″", "area_percent_of_strongest": "<1", "kinetic_energy_and_motion": "In 69%, Ga 23%"}, {"frequency_cm-1": 114, "symmetry": "A′", "area_percent_of_strongest": 4, "kinetic_energy_and_motion": "In 57%, Ga 34%"}, {"frequency_cm-1": 137, "symmetry": "A″", "area_percent_of_strongest": "<1", "kinetic_energy_and_motion": "In 63%, Ga 29%"}, {"frequency_cm-1": 145, "symmetry": "A′", "area_percent_of_strongest": 15, "kinetic_energy_and_motion": "In 48%, Ga 45%"}, {"frequency_cm-1": 164, "symmetry": "A′", "area_percent_of_strongest": 6, "kinetic_energy_and_motion": "Ga 68%, In 25%"}, {"frequency_cm-1": 175, "symmetry": "A″", "area_percent_of_strongest": "<1", "kinetic_energy_and_motion": "Ga 81%"}, {"frequency_cm-1": 191, "symmetry": "A″", "area_percent_of_strongest": 2, "kinetic_energy_and_motion": "In 49%, Ga 46%"}, {"frequency_cm-1": 205, "symmetry": "A′", "area_percent_of_strongest": 1, "kinetic_energy_and_motion": "Ga 64%, In 30%"}, {"frequency_cm-1": 220, "symmetry": "A″", "area_percent_of_strongest": "<1", "kinetic_energy_and_motion": "Ga 76%, In 20%"}, {"frequency_cm-1": 222, "symmetry": "A′", "area_percent_of_strongest": "<1", "kinetic_energy_and_motion": "Ga 77%, In 19%"}, {"frequency_cm-1": 269, "symmetry": "A′", "area_percent_of_strongest": 7, "kinetic_energy_and_motion": "Ga 79%, In 18%"}, {"frequency_cm-1": 272, "symmetry": "A″", "area_percent_of_strongest": "<1", "kinetic_energy_and_motion": "Ga 84%"}, {"frequency_cm-1": 277, "symmetry": "A′", "area_percent_of_strongest": 14, "kinetic_energy_and_motion": "Ga 87%"}, {"frequency_cm-1": 278, "symmetry": "A″", "area_percent_of_strongest": "<1", "kinetic_energy_and_motion": "Ga 89%"}, {"frequency_cm-1": 308, "symmetry": "A″", "area_percent_of_strongest": "<1", "kinetic_energy_and_motion": "Ga 89%"}, {"frequency_cm-1": 503, "symmetry": "A′", "area_percent_of_strongest": 76, "kinetic_energy_and_motion": "N 86%; stretches Ga–N"}, {"frequency_cm-1": 509, "symmetry": "A′", "area_percent_of_strongest": 78, "kinetic_energy_and_motion": "N 85%; stretches Ga–N"}, {"frequency_cm-1": 513, "symmetry": "A″", "area_percent_of_strongest": 73, "kinetic_energy_and_motion": "N 86%; stretches Ga–N"}, {"frequency_cm-1": 526, "symmetry": "A″", "area_percent_of_strongest": 6, "kinetic_energy_and_motion": "N 91%"}, {"frequency_cm-1": 531, "symmetry": "A′", "area_percent_of_strongest": 4, "kinetic_energy_and_motion": "N 91%; stretches Ga–N"}, {"frequency_cm-1": 543, "symmetry": "A′", "area_percent_of_strongest": 32, "kinetic_energy_and_motion": "N 94%; stretches Ga–N"}, {"frequency_cm-1": 549, "symmetry": "A″", "area_percent_of_strongest": 1, "kinetic_energy_and_motion": "N 93%; stretches Ga–N"}, {"frequency_cm-1": 558, "symmetry": "A″", "area_percent_of_strongest": "<1", "kinetic_energy_and_motion": "N 94%; stretches Ga–N"}, {"frequency_cm-1": 573, "symmetry": "A′", "area_percent_of_strongest": 6, "kinetic_energy_and_motion": "N 94%; stretches Ga–N"}, {"frequency_cm-1": 580, "symmetry": "A″", "area_percent_of_strongest": "<1", "kinetic_energy_and_motion": "N 98%"}, {"frequency_cm-1": 593, "symmetry": "A′", "area_percent_of_strongest": 100, "kinetic_energy_and_motion": "N 96%"}, {"frequency_cm-1": 625, "symmetry": "A′", "area_percent_of_strongest": 13, "kinetic_energy_and_motion": "N 97%; stretches Ga–N"}, {"frequency_cm-1": 627, "symmetry": "A″", "area_percent_of_strongest": 7, "kinetic_energy_and_motion": "N 96%; stretches Ga–N"}, {"frequency_cm-1": 641, "symmetry": "A′", "area_percent_of_strongest": 13, "kinetic_energy_and_motion": "N 97%; stretches Ga–N"}, {"frequency_cm-1": 641, "symmetry": "A″", "area_percent_of_strongest": 2, "kinetic_energy_and_motion": "N 99%; stretches Ga–N"}, {"frequency_cm-1": 650, "symmetry": "A″", "area_percent_of_strongest": 9, "kinetic_energy_and_motion": "N 98%; stretches Ga–N"}, {"frequency_cm-1": 662, "symmetry": "A″", "area_percent_of_strongest": 5, "kinetic_energy_and_motion": "N 98%; stretches Ga–N"}, {"frequency_cm-1": 664, "symmetry": "A′", "area_percent_of_strongest": 6, "kinetic_energy_and_motion": "N 97%; stretches Ga–N"}], "optical_modes_by_where_symmetry_allows_them": {"Raman and infrared": "16A′ + 17A″"}, "mean_electronic_permittivity": 6.37}, "measured": ["Measured on InGa2N3 (alloy, P63mc): electronic permittivity 5.48 (film, NIR-UV spectroscopic ellipsometry)."], "ground_state": {"method": "r²SCAN", "program": "dft", "energy_above_hull_meV_per_atom": 37, "magnetic_order": "none"}, "notes_on_the_results": {"notes": ["The line at 509 cm⁻¹ is 78% as strong as the strongest, so the calculation's error could make them change places.", "In the vibration at 593 cm⁻¹, with the largest move of an atom taken as 0.1 Å, the first-order changes of length include −0.04 to +0.08 Å for Ga–N (1.94 to 1.98 Å long, and changing most at 1.94) and −0.08 to −0.03 Å for In–N (2.13 to 2.15 Å long, and changing most at 2.13).", "For the three strongest lines, the sites with at least 15% of the kinetic energy are: N1 (54%), N2 (24%) and N3 (18%) in the A′ line at 593 cm⁻¹; N2 (43%), N3 (24%) and N1 (18%) in the A′ line at 509 cm⁻¹; N1 (36%), N2 (32%) and N3 (17%) in the A′ line at 503 cm⁻¹. An element's sites are numbered in the structure's order.", "With a least direct gap of only 1.16 eV in r²SCAN, the Raman strengths are rough, and in our test a gap of 1.2 eV gave ZnO the wrong strongest line. They grow fast as a gap narrows, so any error in the gap shows in them, and a laser of 2.33 eV that is near the real gap, or above it, gives other strengths, by resonance.", "Polar modes are given at their transverse frequencies, with only the Raman area that is scattered within about 15 cm⁻¹ of those. Their longitudinal and oblique waves scatter at other frequencies, up to 699 cm⁻¹, and are left out of the lines, the total and the shares.", "The remaining notes are on the crystal's structure and ground state.", "Another structure of this formula, one from the Materials Project in space group Cmc2_1, lies 25 meV per atom below the crystal."]}, "run_times": {"this_property": ["r²SCAN DFPT Γ-point phonons, permittivity and Born charges with their ground state (12 atoms, 160 k-points, 900-point k-mesh for the density and further k-points of its own for the field's response): 3.8 min on 16 vCPUs (AMD EPYC).", "r²SCAN DFPT Raman tensors and χ⁽²⁾ with their ground state (12 atoms, 4×4×4 k-mesh, 8×8×8 k-mesh for the density and further k-points of its own for the field's response): 22 min on 16 vCPUs (AMD EPYC).", "Together these used 6.9 vCPU-hours."]}}